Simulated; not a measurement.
{"material": "amorphous SiO₂/largely crystalline HfO₂ with an oxide layer of 50% B and 50% Pa, at 3.6×10¹⁴ cations/cm²", "family": "thinner and thicker dipole layers between amorphous silica and largely crystalline hafnia", "design": {"dopant": "Pa", "codopant": "B", "share": 50, "cations": 4}, "added_cations_1e14_per_cm2": {"B": 1.81, "Pa": 1.81}, "method": "Learned potentials made this structure. NEP89 quenched the two films, and PET-MAD relaxed them, and then, with every mass set to 25 u, melted the middle of the stack at 5000 K, held it at 3200 K for 4.5 ps, cooled it to 1400 K in 9 ps and then to 100 K, and relaxed it. r²SCAN at 500 eV (PAW, Γ point, dipole correction) then relaxed it for up to 12 steps, towards 0.12 eV/Å. Atoms tagged 0 stayed where the potentials put them, and those tagged 2 moved as one body. The undoped stacks' and crystalline oxides' values were calculated beforehand in the DFT code, with the same PAW files. A threshold shift is the vacuum step of a blank, which is the same stack with a layer of HfO₂, less this stack's. The blank's layer has as many cations as this one. What HSE06 adds to the blank is taken from a blank with eight. No cell was tested for whether bonds still join the silica to the hafnia.", "check_against_measurements": "At this dose the method failed its check. With La, Al and Y, mean shifts from the blank were 0.165 V off, where predicting no shift gives 0.166, though the three came out in the measured order. From the stack with no layer, which wasn't the check's zero, they were 0.05 V off. The measured values were interpolated or scaled from other doses, and the other elements and quantities are unchecked at this one. No measured shift was compared for B. No measured shift was compared for Pa.", "limits": "There is no silicon channel, gate metal or fixed charge, and the layer was put at the interface by hand. The potentials have no explicit long-range electrostatics. PET-MAD's energies favour large dipoles more than r²SCAN's do, so it probably exaggerates differences between layers. The slab's free faces can set its gap. The melt's height is fixed by an assumed volume for each oxide, which the added thickness mostly repeats.", "note": "This is one small glass. Its step scatters from glass to glass by 0.6 to 1.2 V, depending on the layer, so only the mean of many is a prediction. A state's shares are as the DFT code divides it among the atoms, and another division would give other shares.", "zero_of_the_shifts": "The blank only adds HfO₂ to HfO₂, which should shift nothing, yet its vacuum step lies 0.21 ± 0.05 V from that of the stack with no layer, for an unknown cause. So the zero of these shifts is unsure by about that much, and those from the blank were mostly more negative than the measured ones.", "threshold_shift_of_all_cells_V": {"mean": -0.231, "standard_error": 0.065, "cells": 126, "mean_from_the_stack_with_no_layer": -0.014}, "r2SCAN": {"vacuum_step_hafnia_less_silica_eV": -0.332, "slab_gap_eV": 2.644, "highest_filled_state_shares": {"O": 0.94, "Si": 0.0, "Hf": 0.05, "B": 0.0, "Pa": 0.01}, "lowest_empty_state_shares": {"O": 0.09, "Si": 0.0, "Hf": 0.0, "B": 0.0, "Pa": 0.9}, "threshold_shift_V": -0.181, "largest_force_left_eV_per_angstrom": 0.086, "dopants": {"B": {"effective_coordination_number": 2.99, "oxygen_bond_angstrom": 1.369, "share_of_its_oxygens_on_Si": 0.17, "share_of_its_oxygens_on_Hf": 0.83}, "Pa": {"effective_coordination_number": 4.72, "oxygen_bond_angstrom": 2.137, "share_of_its_oxygens_on_Si": 0.1, "share_of_its_oxygens_on_Hf": 0.9}}, "Si_O_Si_bridges": 45, "oxygens_on_one_Si": 6, "O_O_bonds": 0}, "structure_from_the_learned_potentials": {"cell_angstrom": [10.5, 10.5, 28.0], "elements": "O O O Si O O Si O O Si Si Si O O Si Si O Si O Si O Si Si Si O O Si O Si O O O Si Si O O Si O O Si O O Si O O O O O O O O O O Si O Si Si O O Si O O O O O O O O Si O O O O Hf Hf O O O O O O O O Hf Hf O O Hf O O O Hf O O O O Hf Hf O O O O Hf O Hf O O O Hf O Hf Hf O O O O O Hf Hf Hf O O O Hf Hf O O Hf O Hf O O O Hf O Hf O O O O Hf O Hf O O O B O O Pa O O O B O Pa", "tags": "011011110011110001000010000011011101011110111101000011001110011110001010212112212221211212111111112222111222212212111221122122111222221121122211111111111111", "positions_angstrom": [[9.99, 1.163, 5.377], [4.139, 3.157, 12.986], [5.672, 9.716, 10.497], [6.334, 0.602, 7.167], [10.266, 8.318, 9.339], [7.599, 5.224, 12.427], [8.804, 4.276, 12.969], [9.022, 7.162, 11.433], [8.33, 4.993, 7.869], [7.31, 4.896, 9.133], [0.076, 2.047, 9.332], [4.463, 8.846, 9.825], [7.0, 1.237, 11.022], [0.004, 3.472, 10.089], [10.016, 8.405, 7.757], [2.273, 7.023, 6.987], [2.165, 5.665, 6.089], [7.533, 6.569, 11.55], [5.89, 4.426, 8.453], [10.462, 2.546, 6.166], [2.137, 4.033, 8.158], [7.879, 7.685, 5.943], [3.355, 3.262, 11.571], [8.198, 4.75, 6.252], [9.816, 9.944, 7.257], [5.176, 10.099, 6.615], [4.969, 8.501, 6.837], [7.59, 0.715, 6.148], [8.216, 2.343, 10.818], [7.1, 6.206, 10.013], [8.616, 7.689, 7.381], [9.937, 2.066, 18.615], [0.671, 4.345, 11.28], [9.619, 8.513, 10.808], [2.608, 6.528, 8.512], [7.702, 3.632, 10.041], [9.007, 10.452, 5.932], [1.789, 3.397, 11.961], [3.603, 4.38, 10.363], [7.095, 10.341, 10.113], [0.2, 0.003, 13.891], [3.49, 7.952, 6.392], [4.932, 7.932, 12.373], [8.332, 9.488, 10.623], [9.184, 1.415, 9.893], [3.66, 1.758, 10.917], [8.546, 9.016, 5.18], [10.205, 4.892, 12.419], [6.987, 0.029, 8.532], [0.841, 7.789, 7.036], [8.214, 6.169, 5.41], [1.482, 3.083, 5.805], [3.22, 9.889, 9.716], [2.559, 0.55, 10.65], [6.249, 7.796, 6.099], [5.566, 3.624, 7.054], [2.501, 5.135, 9.359], [6.522, 7.648, 12.16], [1.322, 1.147, 9.797], [2.477, 4.132, 6.573], [10.492, 2.224, 7.749], [8.768, 2.795, 12.242], [2.193, 0.055, 12.144], [4.183, 7.701, 10.922], [0.668, 8.442, 16.809], [5.664, 2.043, 7.367], [4.088, 3.887, 6.426], [4.992, 8.235, 8.426], [1.173, 9.582, 13.01], [6.736, 4.058, 6.006], [1.342, 5.539, 10.426], [9.41, 3.754, 5.823], [3.506, 0.438, 20.806], [1.105, 1.753, 17.246], [2.094, 5.695, 21.291], [6.586, 10.176, 14.386], [5.024, 9.739, 18.145], [8.715, 2.196, 22.771], [8.717, 9.192, 22.772], [0.893, 3.907, 17.662], [0.979, 0.445, 21.006], [6.23, 3.946, 21.006], [0.657, 9.196, 22.818], [3.175, 7.287, 14.974], [10.01, 0.444, 22.398], [8.819, 8.556, 16.981], [9.013, 1.33, 14.874], [2.095, 9.195, 21.292], [4.718, 5.168, 18.332], [8.716, 5.696, 22.773], [7.694, 9.317, 19.222], [4.629, 7.743, 17.915], [2.573, 0.439, 17.244], [9.99, 6.446, 18.47], [2.053, 5.658, 19.222], [6.55, 2.416, 13.801], [8.144, 7.463, 18.514], [7.726, 2.683, 15.452], [8.758, 7.439, 20.814], [3.465, 9.193, 22.764], [8.758, 0.44, 20.815], [0.656, 2.196, 22.819], [5.628, 10.289, 16.08], [2.954, 3.056, 16.681], [3.06, 4.002, 18.517], [6.231, 0.447, 21.006], [3.505, 3.942, 20.808], [0.977, 3.945, 21.003], [4.758, 7.445, 22.393], [7.539, 5.436, 19.156], [7.346, 9.196, 21.299], [2.093, 2.196, 21.291], [4.734, 2.46, 18.616], [5.904, 2.195, 22.82], [7.141, 0.928, 16.902], [0.761, 1.825, 15.32], [7.384, 2.295, 19.224], [4.758, 0.444, 22.392], [10.01, 3.944, 22.397], [4.082, 3.509, 15.152], [2.206, 2.177, 19.193], [0.98, 7.444, 21.005], [6.231, 7.446, 21.008], [6.246, 3.833, 18.217], [4.758, 3.945, 22.392], [5.905, 5.695, 22.82], [5.812, 3.572, 16.183], [1.392, 7.465, 18.39], [4.376, 6.936, 13.457], [7.345, 2.196, 21.298], [3.463, 2.193, 22.762], [3.465, 5.696, 22.763], [0.658, 5.694, 22.818], [10.01, 7.444, 22.397], [2.296, 9.045, 19.195], [8.391, 0.64, 18.503], [3.507, 7.441, 20.807], [3.318, 5.29, 15.086], [10.088, 0.019, 17.34], [8.755, 3.943, 20.815], [7.346, 5.696, 21.3], [5.905, 9.197, 22.819], [3.72, 0.687, 18.758], [2.888, 7.047, 17.115], [8.158, 3.784, 17.181], [4.534, 1.14, 15.098], [10.039, 9.168, 16.966], [4.61, 8.443, 15.944], [4.621, 9.473, 12.824], [5.462, 0.88, 13.09], [6.429, 7.245, 17.581], [0.255, 8.988, 11.806], [8.714, 4.142, 14.538], [10.323, 1.068, 14.679], [1.917, 8.448, 13.886], [9.652, 4.226, 18.678]]}, "structure_after_r2SCAN": {"cell_angstrom": [10.5, 10.5, 28.0], "elements": "O O O Si O O Si O O Si Si Si O O Si Si O Si O Si O Si Si Si O O Si O Si O O O Si Si O O Si O O Si O O Si O O O O O O O O O O Si O Si Si O O Si O O O O O O O O Si O O O O Hf Hf O O O O O O O O Hf Hf O O Hf O O O Hf O O O O Hf Hf O O O O Hf O Hf O O O Hf O Hf Hf O O O O O Hf Hf Hf O O O Hf Hf O O Hf O Hf O O O Hf O Hf O O O O Hf O Hf O O O B O O Pa O O O B O Pa", "tags": "011011110011110001000010000011011101011110111101000011001110011110001010212112212221211212111111112222111222212212111221122122111222221121122211111111111111", "positions_angstrom": [[9.99, 1.163, 5.377], [4.086, 3.08, 12.948], [5.622, 9.716, 10.487], [6.334, 0.602, 7.167], [10.233, 8.303, 9.338], [7.564, 5.19, 12.427], [8.762, 4.237, 12.972], [8.988, 7.138, 11.436], [8.33, 4.993, 7.869], [7.31, 4.896, 9.133], [0.045, 2.028, 9.329], [4.432, 8.809, 9.83], [6.958, 1.223, 11.01], [-0.009, 3.455, 10.08], [10.016, 8.405, 7.757], [2.273, 7.023, 6.987], [2.165, 5.665, 6.089], [7.5, 6.545, 11.564], [5.89, 4.426, 8.453], [10.462, 2.546, 6.166], [2.137, 4.033, 8.158], [7.879, 7.685, 5.943], [3.312, 3.216, 11.535], [8.198, 4.75, 6.252], [9.816, 9.944, 7.257], [5.176, 10.099, 6.615], [4.969, 8.501, 6.837], [7.59, 0.715, 6.148], [8.179, 2.324, 10.809], [7.077, 6.195, 10.021], [8.616, 7.689, 7.381], [9.731, 2.089, 18.564], [0.643, 4.33, 11.278], [9.569, 8.49, 10.799], [2.608, 6.528, 8.512], [7.691, 3.623, 10.034], [9.007, 10.452, 5.932], [1.755, 3.369, 11.945], [3.578, 4.356, 10.356], [7.052, 10.325, 10.11], [0.059, -0.023, 13.856], [3.49, 7.952, 6.392], [4.881, 7.883, 12.372], [8.274, 9.457, 10.623], [9.15, 1.403, 9.882], [3.596, 1.719, 10.858], [8.546, 9.016, 5.18], [10.168, 4.854, 12.423], [6.987, 0.029, 8.532], [0.841, 7.789, 7.036], [8.214, 6.169, 5.41], [1.482, 3.083, 5.805], [3.157, 9.817, 9.742], [2.495, 0.505, 10.642], [6.249, 7.796, 6.099], [5.566, 3.624, 7.054], [2.484, 5.132, 9.361], [6.479, 7.608, 12.184], [1.268, 1.086, 9.766], [2.477, 4.132, 6.573], [10.492, 2.224, 7.749], [8.731, 2.762, 12.235], [2.112, 0.08, 12.153], [4.188, 7.628, 10.894], [0.443, 8.453, 16.715], [5.664, 2.043, 7.367], [4.088, 3.887, 6.426], [4.992, 8.235, 8.426], [1.081, 9.591, 12.996], [6.736, 4.058, 6.006], [1.32, 5.528, 10.428], [9.41, 3.754, 5.823], [3.254, 0.456, 20.735], [0.924, 1.747, 17.21], [1.841, 5.713, 21.22], [6.437, 10.149, 14.363], [4.796, 9.716, 18.108], [8.462, 2.214, 22.7], [8.464, 9.21, 22.701], [0.676, 3.909, 17.606], [0.726, 0.463, 20.935], [5.977, 3.964, 20.935], [0.404, 9.214, 22.747], [3.029, 7.228, 14.928], [9.758, 0.462, 22.327], [8.594, 8.597, 16.919], [8.909, 1.299, 14.919], [1.842, 9.213, 21.221], [4.503, 5.212, 18.276], [8.463, 5.714, 22.702], [7.471, 9.334, 19.154], [4.404, 7.699, 17.884], [2.403, 0.449, 17.211], [9.754, 6.451, 18.378], [1.807, 5.67, 19.155], [6.468, 2.359, 13.741], [7.93, 7.487, 18.444], [7.576, 2.637, 15.43], [8.505, 7.457, 20.743], [3.212, 9.211, 22.693], [8.506, 0.458, 20.744], [0.404, 2.214, 22.748], [5.469, 10.225, 16.063], [2.773, 3.055, 16.644], [2.844, 4.035, 18.465], [5.978, 0.465, 20.935], [3.253, 3.96, 20.737], [0.725, 3.963, 20.932], [4.506, 7.463, 22.322], [7.335, 5.436, 19.07], [7.094, 9.214, 21.228], [1.84, 2.214, 21.22], [4.536, 2.502, 18.572], [5.652, 2.213, 22.748], [6.945, 0.92, 16.861], [0.677, 1.799, 15.256], [7.174, 2.316, 19.153], [4.505, 0.462, 22.321], [9.758, 3.962, 22.326], [3.91, 3.454, 15.12], [2.004, 2.189, 19.123], [0.727, 7.462, 20.934], [5.979, 7.464, 20.937], [6.045, 3.863, 18.159], [4.506, 3.963, 22.321], [5.652, 5.713, 22.749], [5.635, 3.568, 16.126], [1.151, 7.462, 18.29], [4.298, 6.905, 13.457], [7.092, 2.214, 21.227], [3.211, 2.211, 22.691], [3.212, 5.714, 22.692], [0.405, 5.712, 22.747], [9.758, 7.462, 22.326], [2.02, 9.026, 19.125], [8.201, 0.658, 18.47], [3.255, 7.459, 20.736], [3.152, 5.229, 14.992], [9.898, 0.034, 17.304], [8.503, 3.961, 20.744], [7.093, 5.714, 21.229], [5.652, 9.215, 22.748], [3.554, 0.724, 18.714], [2.672, 7.02, 17.046], [7.972, 3.765, 17.137], [4.419, 1.085, 15.056], [9.827, 9.192, 16.897], [4.432, 8.395, 15.904], [4.533, 9.429, 12.772], [5.368, 0.837, 13.064], [6.217, 7.264, 17.53], [0.204, 9.002, 11.768], [8.633, 4.07, 14.534], [10.215, 1.042, 14.662], [1.827, 8.442, 13.845], [9.443, 4.234, 18.628]]}, "run_times": ["melt and quench of 2 cells with the learned potential PET-MAD, 64 runs (156 atoms): 2,902 to 4,770 s each on 4 vCPUs (AMD EPYC).", "r²SCAN relaxation, 127 runs (156 atoms): 248 to 3,036 s each on 16 vCPUs (AMD EPYC, Intel Xeon).", "HSE06 single point, 4 runs (156 atoms): 382 to 562 s each on 16 vCPUs (AMD EPYC)."]}